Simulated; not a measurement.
{"formula": "Ba2HfMoO6", "space_group": "I4/mmm", "property": "refractive index and optical absorption", "method": {"name": "r²SCAN+U by independent particles, moved to HSE06's gap, without excitons, local fields, phonons or spin–orbit coupling", "program": "dft", "known_error": "We have no test on magnets, and in our tests on 54 other crystals with direct gaps over 1.2 eV, it missed the refractive index measured below the gap by 3% on average."}, "notes": ["Those differ slightly, which adds to the error of any difference between the runs, and can by itself fail a check.", "In a magnet one shift for all transitions is crude, and those within an ion's own shell, which colour many such crystals, are missing.", "The onsets share the error of HSE06's gap. In our one test on a magnet of a 4d or 5d metal HSE06's gap was about 2 eV wider than the measured one, and in 44 magnetic insulators of 3d metals it missed by 0.7 eV on average.", "The remaining notes are on the crystal's structure and ground state.", "The gap in r²SCAN+U may be too narrow, but a U on Mo or W can also open a gap in a crystal that is really a metal.", "r²SCAN+U can choose the wrong magnetic order, or give one to a crystal that really has none."], "caution": "Some of these results are doubtful; see the notes after them.", "structure": {"cell": {"a": 5.805, "c": 8.376}, "sites": [["Ba", "4d", 0, 0.5, 0.25], ["Hf", "2a", 0, 0, 0], ["Mo", "2b", 0, 0, 0.5], ["O", "4e", 0, 0, 0.2477], ["O", "8h", 0.2542, 0.2542, 0]], "relaxed_in": "r²SCAN+U (U = 2.7 eV on Mo)", "starting_structure": "a calculated one from the Alexandria database"}, "values": {"refractive_index_at_long_wavelengths": 2.23, "electronic_permittivity": 4.96, "refractive_index_at_589_nm": 2.33, "refractive_index_at_589_nm_by_polarisation": {"across c": 2.35, "along c": 2.29}, "birefringence_at_long_wavelengths": 0.046, "birefringence_at_589_nm": 0.062, "abbe_number": null, "onset_of_direct_absorption_at_1_per_μm_eV": 2.99, "onset_above_band_gap_eV": 2.07, "onset_of_direct_absorption_at_10_per_μm_eV": 3.45, "direct_absorption_at_589_nm_per_μm": 0.11, "efficiency_of_an_ideal_solar_cell_0.5_μm_thick_by_direct_absorption_percent": 2.0}, "ground_state": {"method": "r²SCAN+U", "program": "dft", "energy_above_hull_meV_per_atom": 7, "magnetic_order": "antiferromagnetic"}, "notes_on_the_results": {"notes": ["Every transition is moved up by 0.15 eV, which makes the least direct gap 0.97 eV, as in HSE06. The band gap in HSE06 is 0.92 eV, and without phonons nothing is absorbed between the two.", "The transition across r²SCAN+U's least direct gap is forbidden or nearly so: its Kane energy 2|p|²/m is under 0.01 eV. The first transition at that point whose mean Kane energy is 1 eV or more lies 2.02 eV higher.", "Direct absorption that is under 1 per μm, but can still matter in a thick piece, begins at the least direct gap of 0.97 eV.", "Some polarisation reaches 1 per μm at 2.94 eV, and at 3.38 eV all of them do, a spread of 0.44 eV. By axis, it is first reached at 2.94 eV across c and 3.38 eV along c.", "Up to 8 eV, the mean ε₂, smoothed, has peaks of 4.6 at 3.6 eV, 3.2 at 5.9 eV and 7.3 at 7.1 eV.", "Light of 589 nm lies above the direct gap, so the index there is the real part of a complex one, which we haven't tested and which can change fast with the wavelength. The mean index rises by 0.0895 from 656 to 486 nm, for an Abbe number of 14.8, which doesn't count, since the crystal absorbs at or near those wavelengths.", "Sunlight (AM1.5G) offers 52.1 mA/cm² above the band gap of 0.92 eV, of which a film 500 nm thick on a mirror, with no reflection at its front, absorbs 3.8 by direct transitions. With only the radiative loss of a perfect absorber with that gap, a film's efficiency would be 2.0%.", "HSE06 can hold up moments and open a false gap in a compound of a 4d or 5d metal that is really a metal, as many ruthenates and molybdates are."]}, "run_times": {"this_property": ["HSE06 single point (20 atoms, 32 k-points, spin-polarised): 31 s on 16 vCPUs (AMD EPYC).", "PBEsol+U single point, 2 runs (20 atoms, 8 k-points, spin-polarised): 10 to 13 s each on 4 vCPUs (AMD EPYC).", "PBEsol+U search for the lowest filling of the orbitals (20 atoms, 8 k-points, spin-polarised, light settings): 36 s on 4 vCPUs (AMD EPYC).", "HSE06 single point (20 atoms, 32 k-points, spin-polarised): 2.7 min on 16 vCPUs (AMD EPYC).", "r²SCAN+U single point with independent-particle optics, 2 runs (20 atoms, 150 k-points, spin-polarised): 31 s (1 k-point for the optics, 66 empty bands) and 9.0 min (101 empty bands) on 16 vCPUs (AMD EPYC).", "Together these used 3.4 vCPU-hours."]}}